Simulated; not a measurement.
{"formula": "InTi3S6", "space_group": "R-3", "property": "relaxed structure and formation energy", "method": {"name": "r²SCAN", "program": "dft", "known_error": "On compounds other than oxides and halides in our tests, it missed measured formation enthalpies by 0.06 eV per atom and volumes by 1.6% on average. Its competing phases and elements may have used any of our builds. Put on one zero, their energies agreed within 0.13 meV per atom in nine of ten, but about one magnetic run in fifty ended in another state."}, "notes": ["A learned potential took the relaxation's first steps, and DFT finished it. No distortion of lower symmetry was looked for, except any that an order of spins or orbitals brings, so the crystal may be unstable against one.", "The hull is built from a list of measured and predicted phases of these elements, in the same method. Most of those were relaxed by a learned potential and then loosely by DFT, which in a few left the potential's cell as it was.", "In our tests the cohesive energies of 22 transition metals missed by 0.4 eV per atom on average, and a compound carries its elements' errors in proportion.", "The states at the Fermi level are averaged over about 0.1 eV.", "A label such as Ti1 counts that element's sites, in the structure's order.", "The formation energy is relative to tetragonal In, ω-Ti (lower in r²SCAN than its usual form) and orthorhombic S₈.", "Our list of phases has no other structure of this formula, so none was compared."], "values": {"formation_energy_eV_per_atom": -1.384, "energy_above_hull_meV_per_atom": 38, "cohesive_energy_eV_per_atom": 4.8, "band_gap_eV": 0.0, "states_at_fermi_level_per_eV_per_atom": 0.38, "unenhanced_sommerfeld_coefficient_mJ_per_K2_per_mol_of_atoms": 0.91, "density_g_per_cm3": 3.22, "volume_Å3_per_atom": 23.24, "magnetic_order": "none", "dimensions_of_bonding": 3, "is_polar": false, "nearest_neighbours_Å": {"Ti–S": 2.42, "In–S": 3.1}, "neighbours": {"In": "6 S at 3.10 Å", "Ti1": "6 S at 2.44 Å [TiS₆ octahedron]", "Ti2": "6 S (3 at 2.42 and 3 at 2.46 Å) [TiS₆ octahedron]", "S": "3 Ti (1 at 2.42, 1 at 2.44 and 1 at 2.46 Å) and 1 In at 3.10 Å"}, "shortest_distances_of_other_pairs_Å": {"Ti–Ti": 3.42, "In–Ti": 3.87}, "lowest_mixture_of_other_formulas": [{"formula": "Ti2S3", "space_group": "Cc", "share_of_atoms": 0.75, "formation_energy_eV_per_atom": -1.641, "structure_is_by_analogy": true}, {"formula": "In2S3", "space_group": "I4_1/amd", "share_of_atoms": 0.25, "formation_energy_eV_per_atom": -0.767, "structure_is_from": "the Materials Project"}], "energy_above_that_mixture_meV_per_atom": 38}, "structure": {"cell": {"a": 5.931, "c": 22.889}, "sites": [["In", "3a", 0, 0, 0], ["Ti", "3b", 0, 0, 0.5], ["Ti", "6c", 0, 0, 0.1689], ["S", "18f", 0.001, 0.3359, 0.7711]], "relaxed_in": "r²SCAN", "before_relaxation": {"source": "a calculated one from the Open Quantum Materials Database", "space_group": "R-3", "cell": {"a": 5.896, "c": 22.815}, "sites": [["In", "3a", 0, 0, 0], ["Ti", "3b", 0, 0, 0.5], ["Ti", "6c", 0, 0, 0.1689], ["S", "18f", 0.001, 0.3362, 0.7701]]}}, "notes_on_the_results": {"notes": ["Through its 6 S, In shares faces with 2 Ti, and corners with 12 Ti. Through its 6 S, Ti1 shares edges with 6 Ti, and corners with 6 In. Through its 6 S, Ti2 shares a face with 1 In, edges with 6 Ti, and corners with 3 In.", "The relaxed crystal is itself among the listed phases, one from OQMD.", "No lower state came from starting with parallel or opposed spins."]}, "run_times": {"relaxation_and_ground_state": ["The learned potential PET-MAD, first guess at the structure, which DFT may not use (10 atoms): 9 s on 4 vCPUs (Intel Xeon).", "r²SCAN single point, 3 runs (10 atoms): from 10 s (49 k-points, spin-polarised) to 12 s (196 k-points, light settings) on 4 vCPUs (AMD EPYC), summing to 32 s.", "r²SCAN single point, 8 runs (spin-polarised, light settings): from 7 s (10 atoms, 196 k-points) to 16 s (20 atoms, 100 k-points) on 16 vCPUs (AMD EPYC), summing to 86 s.", "r²SCAN relaxation, 2 runs (10 atoms): 9 s (196 k-points, 5 steps) and 10 s (500 k-points, 2 steps) on 16 vCPUs (AMD EPYC).", "r²SCAN single point with band energies (10 atoms, 196 k-points, bands at 236 k-points): 16 s on 16 vCPUs (AMD EPYC).", "Together these used 35 vCPU-minutes."]}}